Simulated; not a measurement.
{"formula": "LiGaSiO4", "space_group": "Pna2_1", "property": "surface energy and band edges", "of": {"face": "(0 1 0)", "termination": "Li (out of LiGa), with O at 0.35 Å, SiO2 at 1.74 Å, O at 3.00 Å, Ga (out of LiGa) at 3.18 Å and LiGa at 3.32 Å beneath it as cut"}, "method": {"name": "r²SCAN on a slab, with HSE06 for the band edges that are marked so", "program": "dft", "known_error": "In our tests on ten faces, ionisation energies were on average 0.4 eV off in HSE06 and 0.8 in r²SCAN, and up to 1.1 and 1.7 too low (MgO), and seven faces' affinities 0.3 and 0.4 eV off on average, and up to 0.9 and 1.2; the surface energy is untested."}, "notes": ["The cut parts groups that share a corner in the crystal, and leaves the bridging O on only one of them. Such a face may bond again in a way that wasn't found, and lie much lower.", "The band edges are the crystal's own, and leave out the face's states in the gap.", "The cut isn't flat, but goes round some atoms.", "The cut breaks 12.0 Li–O (1.99 to 2.04 Å) and 4.0 Ga–O (1.85 Å) bonds per nm², for the two new faces together.", "The slab is bare and stoichiometric. A learned potential (PET-OMat) chose its cut and starting positions, from which r²SCAN relaxed it, with its middle held. A reconstruction may have been missed.", "The remaining notes are on the crystal's structure and ground state.", "The gap in r²SCAN is typically 20 to 30% too narrow, by our tests."], "values": {"surface_energy_J_per_m2": 1.13, "ionisation_energy_eV": 7.69, "electron_affinity_eV": 2.69, "ionisation_energy_hse06_eV": 8.6, "electron_affinity_hse06_eV": 2.38, "gap_at_face_eV": 3.73, "filled_surface_states_above_valence_top_eV": 1.14, "empty_surface_states_below_conduction_bottom_eV": 0.14, "tensile_surface_stress_averaged_over_directions_N_per_m": -0.1, "outer_atoms_move_out_from_slab_middle_A": {"Li": 0.02}}, "structure": {"cell": {"a": 10.106, "b": 6.632, "c": 4.965}, "sites": [["Li", "4a", 0.1486, 0.0096, 0], ["Ga", "4a", 0.1702, 0.5103, 0.0036], ["Si", "4a", 0.0925, 0.2701, 0.5047], ["O", "4a", 0.0651, 0.7333, 0.9389], ["O", "4a", 0.1194, 0.2796, 0.8285], ["O", "4a", 0.1592, 0.0627, 0.3914], ["O", "4a", 0.1682, 0.4613, 0.3678]], "relaxed_in": "r²SCAN", "starting_structure": "a calculated one from the Materials Cloud three-dimensional crystals database, as copied in the data set Massive Atomic Diversity", "slab": {"atoms": 84, "thickness_A": 19.9, "surface_cell": {"a": 4.96, "b": 10.11, "gamma": 90.0}}}, "ground_state": {"method": "r²SCAN", "program": "dft", "energy_above_hull_meV_per_atom": 25, "magnetic_order": "none"}, "notes_on_the_results": {"notes": ["The remaining notes are on the crystal's structure and ground state.", "The crystal lies 25 meV per atom above another structure of this formula, a measured one (COD 8104244) in space group R3."]}, "run_times": {"this_property": ["The learned potential PET-OMat, first guess at the structure, which DFT may not use (28 atoms): 13 s on 4 vCPUs (AMD EPYC).", "The learned potential PET-OMat, screening and relaxations of candidate slabs, 4 runs: from 4.4 min (at most 128 atoms, 1 face) to 12 min (at most 128 atoms, 12 faces) on 16 vCPUs (AMD EPYC), summing to 27 min.", "r²SCAN relaxation in a fixed cell, 6 runs (cell with vacuum): from 23 s (56 atoms, 8 k-points, 5 steps) to 3.6 min (140 atoms, 4 k-points, 7 steps) on 16 vCPUs (Intel Xeon), summing to 7.1 min.", "r²SCAN single point, 8 runs (cell with vacuum): from 15 s (56 atoms, 6 k-points) to 92 s (140 atoms, 10 k-points) on 16 vCPUs (Intel Xeon), summing to 6.0 min.", "r²SCAN single point, 4 runs: from 28 s (28 atoms, 40 k-points) to 36 s (28 atoms, 60 k-points) on 4 vCPUs (Intel Xeon), summing to 2.2 min.", "r²SCAN single point with band energies, 3 runs (10 k-points, cell with vacuum): from 95 s (84 atoms, bands at 18 k-points) to 3.9 min (140 atoms, bands at 18 k-points) on 16 vCPUs (Intel Xeon), summing to 7.7 min.", "r²SCAN single point with band energies, 2 runs (28 atoms, bands at 1 k-point): 16 s (16 k-points) and 22 s (30 k-points) on 4 vCPUs (Intel Xeon).", "HSE06 single point with band energies (28 atoms, 16 k-points, bands at 1 k-point): 24 s on 16 vCPUs (Intel Xeon).", "HSE06 single point, 3 runs (cell with vacuum): from 59 s (56 atoms, 3 k-points) to 2.2 min (84 atoms, 3 k-points) on 16 vCPUs (Intel Xeon), summing to 4.9 min.", "Together these used 14 vCPU-hours.", "These runs were for 3 cuts of its faces together."]}}